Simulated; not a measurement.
{"title": "On bare bixbyite Sc₂O₃(111), BCl₃ converts the oxide: one Sc atom leaves with Cl ligands, and the rest of the reagent stays", "sort": "conversion", "process": "A model of a step in thermal atomic layer etching. Materials and reagents are varied systematically, so this pair needn't be a known or workable etch.", "surface": "bare bixbyite Sc₂O₃(111). The reacting atom is one of the top Sc atoms, chosen for its low coordination. It starts with 5 O as neighbours.", "notation": "Each energy is that of its equation's right side less the left, so it's negative where energy is released. What isn't in square brackets is a gas.", "series": [{"series": "On oxides, BCl₃ converts the oxide: a metal atom leaves with Cl ligands, and the rest of the reagent stays", "what_changes": "the surface", "here": "bare bixbyite Sc₂O₃(111)"}, {"series": "On the (111) face of a bixbyite oxide, BCl₃ converts the oxide: a metal atom leaves with Cl ligands, and the rest of the reagent stays", "what_changes": "the compound", "here": "Sc₂O₃"}, {"series": "On bare bixbyite Sc₂O₃(111), a reagent converts the oxide: one Sc atom leaves with Cl ligands, and the rest of the reagent stays", "what_changes": "the reagent", "here": "BCl₃"}, {"series": "On bare bixbyite Sc₂O₃(111), MCl₃ converts the oxide: one Sc atom leaves with Cl ligands, and the rest of the reagent stays", "what_changes": "the central atom M", "here": "B"}], "method": {"slab": "The slab was cut from the crystal, at r²SCAN+rVV10's lattice, as a stoichiometric and nonpolar one whose ending the learned potential PET-MAD chose. Both its sides were relaxed in r²SCAN+rVV10 before its lowest atoms were held. For this record DFT relaxed all but the 34 held atoms of the slab's 120 (Sc₄₈O₇₂), in a periodic cell of 13.88 by 13.88 Å at 60° (1.67 nm²) that is 27.5 Å high.", "dft": "Plane-wave PAW DFT in our DFT code, with a cutoff of 570 eV (around which the plane waves fade out), the Γ point alone, Gaussian smearing of 0.02 eV and a dipole correction. Each gas is one molecule in a box, at the same cutoff. Structures were converged on r²SCAN+rVV10's own forces, to 0.03 eV/Å unless a doubt says otherwise, by our optimiser, in which a learned potential only chooses the next point. Each energy is then a single point with a search for lower electronic states, magnetic ones included. The values in HSE06-D3(BJ), rev-vdW-DF2, RPBE and ωB97M-V are such single points on r²SCAN+rVV10's structures, and not those methods' own minima or saddles. RPBE has no dispersion term, so can put a state that dispersion binds, as it does a large adsorbed molecule, far too high. VASP 6.6.1 repeated r²SCAN+rVV10's single points, with its own PAW datasets and a cutoff of 600 eV.", "search": "Each changed surface was searched with the potential PET-MAD-S 1.6, learned from r²SCAN without spin, with D3(BJ) added, in 432 relaxations from random starts, short hot dynamics, ligands placed anew and hops of anions. Only forms in which every ligand is whole and bonded to some metal atom or the new centre, and no other metal atom has moved by over 1.6 Å, were counted. Those counts include a deeper search, from new starts and with more moves of anions, for the surface with 1 B in place of its Sc atom. Molecules' shapes and spins were searched with the learned potential OrbMol-v2. DFT relaxed the lowest one or few of each, and its own lowest is given. A lower form may exist."}, "known_errors": ["This sort of step hasn't been checked against measurements on surfaces.", "A search with twice the effort and another seed led DFT to a form of one of the changed surfaces over 0.1 eV lower in 11 of 46 repeated cases (by up to 1.33 eV). Those repeats were made without any deeper search. On halides, slabs with 1.5 to 2.1 times the atoms changed 12 cases' energies by 0.076 eV on average (2.1% of their mean size), and by at most 0.22. VASP, on the same structures and where it found the same total moments, changed 26 cases' energies by 0.035 eV on average (1.3% of their mean size), and by at most 0.18. A finer k-mesh changed 24 cases' energies by 0.007 eV on average (0.2% of their mean size), and by at most 0.08.", "With two or more ligands on the atom, one search alone can miss a far lower form. ", "Molecules and crystals passed our check of the changes between like cases, against measured or tabulated enthalpies, which include the vibrations that these energies lack. r²SCAN+rVV10's mean errors, with their shares of the enthalpies' mean size, were 0.17 eV (5%) for 19 sublimations of halides, 0.10 eV (9%) for 13 gaseous dimers and adducts, 0.31 eV (33%) for 9 gas reactions that each exchange two to four F for Cl (half of it from InF₃ alone) and 0.33 eV (35%) for 4 reactions that form gaseous acetylacetonates. In the first two groups its values mostly lie above the enthalpies. On r²SCAN+rVV10's structures the four shares were 4, 8, 50 and 52% in HSE06-D3(BJ); 11, 10, 39 and 46% in rev-vdW-DF2; 43, 42, 41 and 53% in RPBE; 4, 5, 35 and 24% in ωB97M-V.", "Energies are electronic ones, extrapolated to no smearing, with no zero-point, thermal or entropy terms and no spin–orbit coupling. They hold for this slab and coverage, and the slab's size wasn't varied for this case.", "These are differences between minima. No barrier was calculated, nor any decomposition of the ligands, and each gas is the one written molecule, though some would condense or form larger ones.", "A conversion counts from the free reagent and the bare surface, so it includes the binding of all that stays. The merely adsorbed reagent may lie far lower, so a negative value doesn't show that the oxide is etched."], "values": [{"quantity": "energy of the conversion", "definition": "[the starting surface] + BCl₃ → [the surface with 1 B in place of its Sc atom] + ScCl₃", "eV": {"r²SCAN+rVV10": 1.35, "HSE06-D3(BJ)": 1.53, "rev-vdW-DF2": 1.31, "RPBE": 0.99, "ωB97M-V": 1.39, "r²SCAN+rVV10 in VASP": 1.39}, "agreement": "The 4 methods with dispersion agree on the sign, and span 0.22 eV, or 16% of r²SCAN+rVV10's value. RPBE, without dispersion, has the same sign as r²SCAN+rVV10."}], "states": {"about": "All of these are r²SCAN+rVV10's, unless a key names another method. An atom's number is its place in the cell, and a bonded neighbour is any atom within about 1.3 times the sum of the covalent radii. A slab's gap and edges are those of the whole thin slab at its k-points, surface states and underside included, so they aren't the material's own. Where a molecule has no bound empty level, its LUMO is a state of its box. The dipole is the whole cell's, and is positive where its positive end is on top. Numbers differ from state to state. Positions are those of the reacting atom, its ligands and their bonded neighbours, or of the atoms around a vacancy, with the vacuum along +z.", "each": [{"state": "the starting surface", "formula": "Sc₄₈O₇₂", "bonded_neighbours_Å": {"Sc23": "O100 2.03, O74 2.04, O104 2.08, O101 2.09, O83 2.23"}, "bonds_that_tie_it_to_the_surface_Å": {"Sc23": [2.03, 2.04, 2.08, 2.09, 2.23]}, "bader_charges_e": {"Sc23": 2.08}, "gap_eV": {"r²SCAN+rVV10": 4.13, "HSE06-D3(BJ)": 5.11}, "band_edges_from_the_vacuum_eV": {"r²SCAN+rVV10": {"highest_filled": -6.4, "lowest_empty": -2.27}, "HSE06-D3(BJ)": {"highest_filled": -7.08, "lowest_empty": -1.97}}, "dipole_e_Å": 0.0, "positions_Å": "Sc23 18.87 11.12 12.78; O74 19.23 11.01 10.78; O83 17.01 12.08 12.01; O100 17.41 9.79 13.26; O101 19.23 13.15 13.15; O104 20.63 10.08 13.15"}, {"state": "BCl₃", "formula": "BCl₃", "bonded_neighbours_Å": {"B1": "Cl4 1.74, Cl3 1.74, Cl2 1.74"}, "bader_charges_e": {"B1": 2.12, "Cl4": -0.71}}, {"state": "the surface with 1 B in place of its Sc atom", "formula": "Sc₄₇BO₇₂", "other_starts_relaxed_by_dft_lie_higher_by_eV": [0.37], "bonded_neighbours_Å": {"B120": "O99 1.37, O103 1.40, O73 1.43"}, "bonds_that_tie_it_to_the_surface_Å": {"B120": [1.37, 1.4, 1.43]}, "bader_charges_e": {"B120": 2.41}, "gap_eV": {"r²SCAN+rVV10": 3.7, "HSE06-D3(BJ)": 4.66}, "band_edges_from_the_vacuum_eV": {"r²SCAN+rVV10": {"highest_filled": -6.0, "lowest_empty": -2.3}, "HSE06-D3(BJ)": {"highest_filled": -6.66, "lowest_empty": -2.01}}, "dipole_e_Å": -0.04, "positions_Å": "O73 19.21 10.96 10.96; O99 17.92 9.85 12.68; O103 20.35 10.07 12.86; B120 19.12 10.35 12.26"}, {"state": "ScCl₃", "formula": "ScCl₃", "bonded_neighbours_Å": {"Sc1": "Cl3 2.27, Cl4 2.28, Cl2 2.28"}, "bader_charges_e": {"Sc1": 1.98, "Cl2": -0.66, "Cl3": -0.66, "Cl4": -0.66}, "homo_lumo_gap_eV": {"r²SCAN+rVV10": 4.29, "HSE06-D3(BJ)": 5.26}, "positions_Å": "Sc1 7.65 8.09 7.70; Cl2 9.84 8.27 7.10; Cl3 6.17 7.08 6.30; Cl4 6.94 8.92 9.69"}]}, "run_times": ["r²SCAN+rVV10 relaxation in our DFT code, with the learned potential PET-MAD choosing the steps, 3 runs (120 atoms): 40 to 230 s each on 16 vCPUs (AMD EPYC, Intel Xeon).", "r²SCAN+rVV10 single point in our DFT code, with a search for lower electronic states, 3 runs (120 atoms): 96 to 228 s each on 16 vCPUs (AMD EPYC, AMD EPYC 9755, Intel Xeon).", "search for low forms with the learned potential PET-MAD and D3(BJ), 4 runs (120 to 122 atoms): 2,216 to 4,020 s each on 16 vCPUs (AMD EPYC, Intel Xeon).", "search for low forms with the learned potential PET-MAD and D3(BJ) (120 atoms): 2,030 s on 32 vCPUs (Intel Xeon).", "rev-vdW-DF2 single point in our DFT code, with a search for lower electronic states, 2 runs (120 atoms): 44 to 93 s each on 16 vCPUs (AMD EPYC, Intel Xeon 6975P-C).", "RPBE single point in our DFT code, with a search for lower electronic states, 2 runs (120 atoms): 34 to 86 s each on 16 vCPUs (AMD EPYC, Intel Xeon 6975P-C).", "HSE06-D3(BJ) single point in our DFT code, with a search for lower electronic states (120 atoms): 22 s on one H200.", "ωB97M-V single point in our DFT code, with a search for lower electronic states (120 atoms): 44 s on one H200.", "search for a molecule's low forms with the learned potential OrbMol-v2, 2 runs (4 atoms): 10 to 16 s each on 8 vCPUs (AMD EPYC).", "r²SCAN+rVV10 relaxation of a molecule in our DFT code, with the learned potential OrbMol-v2 choosing the steps, 2 runs (4 atoms): 13 to 14 s each on 16 vCPUs (AMD EPYC).", "r²SCAN+rVV10 single point of a molecule in our DFT code, with a search for lower electronic states, 2 runs (4 atoms): 34 to 41 s each on 8 vCPUs (AMD EPYC).", "rev-vdW-DF2 single point of a molecule in our DFT code, with a search for lower electronic states, 2 runs (4 atoms): 20 to 23 s each on 8 vCPUs (AMD EPYC).", "RPBE single point of a molecule in our DFT code, with a search for lower electronic states, 2 runs (4 atoms): 10 to 15 s each on 8 vCPUs (AMD EPYC).", "HSE06-D3(BJ) single point of a molecule in our DFT code, with a search for lower electronic states, 2 runs (4 atoms): 23 to 28 s each on 8 vCPUs (AMD EPYC).", "ωB97M-V single point of a molecule in our DFT code, with a search for lower electronic states, 2 runs (4 atoms): 59 to 93 s each on 8 vCPUs (AMD EPYC).", "HSE06-D3(BJ) single point in our DFT code, with a search for lower electronic states (120 atoms): 21 s on one H100.", "ωB97M-V single point in our DFT code, with a search for lower electronic states (120 atoms): 56 s on one H100."]}